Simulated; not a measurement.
{"property": "capture of carriers at a defect's level", "host": "monoclinic HfO₂", "formula": "HfO2", "space_group": "P2_1/c", "defect": "Fe on a site of Hf", "symbol": "Fe_Hf", "level": "(+2/+1)", "series": ["Capture at the levels of Fe_Hf in monoclinic HfO₂", "Capture at the (+2/+1) level of Fe_Hf in monoclinic HfO₂, alone and with a neighbouring defect", "Capture at the (+2/+1) level of defects on a site of Hf in monoclinic HfO₂", "Capture at the (+2/+1) level of Fe on a cation's site, in several hosts"], "method": "Every value is calculated by DFT, and not measured, in our plane-wave PAW DFT code. Each is under its method's name: the screened hybrid HSE06; DD-r²SCAN, which is r²SCAN with a share of 1/ε∞ = 0.22 of unscreened exact exchange; the middle-range hybrid HISS; or plain r²SCAN, whose gap is too narrow. The cell has 144 sites, on r²SCAN's lattice, with one mean-value k-point and smooth cutoffs centred on 510 eV (HSE06 and HISS) and 540 eV (DD-r²SCAN and r²SCAN). Each charge's start came from a search of many sites, shapes and spins in r²SCAN and HSE06. HSE06 relaxed those starts. To find two states that a downhill path joins, one charge's structure is then given the other charge and relaxed. Each method relaxed both states at those spins, and followed each along the line through the minima, with closed shells kept unpolarised. Lower electronic states were searched for at both minima's structures, and not at the other points. The points take a looser SCF tolerance than the default, which moved a test's energy by under 0.2 meV. Where the carrier leaves its orbital on the defect, the difference of the two curves is extended as a straight line. Levels have Kumagai and Oba's correction (Phys. Rev. B 89, 195205), and count from that method's own band edges. The ions beyond the cell are added, as a second vibration that a point charge displaces, to the relaxation energies, Huang–Rhys factors, light, barriers and cross-sections. Cross-sections follow Alkauskas, Yan and Van de Walle (Phys. Rev. B 90, 075202), on each method's anharmonic curves. All take HSE06's electron–phonon coupling with the bands within 26 meV of the edge, uncorrected for the cell's charge, and a point charge's Sommerfeld factor at HSE06's harmonic mean mass. That analysis is by our own code. There is no spin–orbit coupling, dispersion term, vibrational entropy or narrowing of the gap by vibrations.", "lab_check": {"result": "This kind missed most of the marks that were set before it was compared with measurements. Only its levels passed. The figures are HSE06's, mostly for Si, Ge and GaN, and no gate oxide or silicon nitride was checked.", "levels": "Passed in HSE06 and DD-r²SCAN, and missed in the other two. 55 of 57 were found, and missed by 0.13 eV on average (10% of the gap), and by up to 0.67. DD-r²SCAN's missed by 0.13, HISS's by 0.18 and r²SCAN's by 0.28. Differences within a host missed by 0.14 eV, which is 90% of their mean size, though those over 0.2 eV had the right sign in 93% of pairs. The only three in oxides (Ga₂O₃ and ZnO) were all about 0.4 eV too shallow (34 to 71% of their depth). HSE06's gaps of GaN and AlN are 8% too narrow, and the other hybrids' 5 to 16% too wide. Oxides' gaps may be further off.", "relaxation_energies": "Missed. 20 were too large by 0.17 eV on average (53% of the measured mean), as an offset and not a factor, and the other hybrids' were larger still. In GaN about 0.07 eV of that comes from how the measured ones are defined. Changes within a host were good to 28%, and those over 0.1 eV had the right sign in 96% of pairs. Ten phonon energies were 37% too low, largely as they leave out the ions beyond the cell.", "light": "Missed. All 16 energies were too low, by 0.45 eV on average (17%; DD-r²SCAN's missed by 12% and HISS's by 11%) and by up to 1.3 in ZnO, though changes over 0.2 eV within a host all had the right sign. Ten widths in GaN were within 11% on average, but their order was unreliable.", "cross_sections": "Missed badly. 30 of 44 got a value. The 16 that release under three times their relaxation energy were off by a median factor of 10, and by up to 10⁵. The other 14 were off by a median factor of about 6,000, and by up to 10¹⁰ or more, nearly all too low, as were all 7 at attractive centres.", "barriers": "Missed. The cross-sections' own had a value for only 11, which missed by 0.02 eV on average, or as much as their size. Of the 16 classical barriers on the curves, 8 were under 0.1 eV, and the rest were 0.12 to 2.3 eV. So a high barrier or a small cross-section here doesn't show that the real capture is slow."}, "known_error": "A random sample, of 69 levels of 25 defects, was repeated in HSE06 in a cell about twice as large, at one k-point. In gaps over 2 eV the levels moved by 0.3% of the gap on average, the relaxation energies by 1.5% of their mean and the barriers by 5% of theirs. In narrower gaps those were 1.3%, 7% and 27%, the last mostly in a few cases. Cross-sections typically moved under twofold, but at worst by over 10⁵ (in Ge). By the later, fuller set of those repeats, about one in nine distances between the minima, and one in seven Huang–Rhys factors, moved by 10% or more. Searching 26 crossings in all coordinates changed their barriers by about 20% of their mean, and lowered 5 by over 0.1 eV. In a small cell, VASP's HSE06 repeated 172 sums of the two relaxation energies to 0.3% of their mean in the wider gaps, and to 0.5% in the narrower. In one more it ended in another electronic state, and was 55% higher. A barrier that rests on an extended curve is rough. Searching 47 defects again, with three times the random moves, found a state that was over 0.1 eV lower at 5 of their 154 stable charges (3%), all in oxides.", "definitions": "Q is the mass-weighted distance along the straight line from the higher charge's minimum (x = 0) to the lower's (x = 1). A charge's relaxation energy is its energy at the other's structure above its own minimum. Its phonon energy is from the cell's curvature along Q about that minimum, and its Huang–Rhys factor counts the phonons in its relaxation. A barrier on the curves is the least classical energy at which the two states meet, with the carrier at its band's edge. Tunnelling or a crossing off the line can make a real activation energy far lower, and a repulsive centre's field adds to it. Marcus's is (released − λ)²/4λ, for the mean relaxation energy λ, where the two are within twofold. A capture is inverted if it releases more than the final charge's relaxation energy. Light's energies are vertical ones, between the level and that band's edge. They're given where they lie in the gap and both charges keep the carrier on the defect, and don't show that it glows. A width is at half height, for a Gaussian. It takes one vibration along the line for all those in the cell, and so is narrower than they would give wherever soft and stiff ones both take part. A cross-section is for direct capture by many phonons alone, into one final structure, and is the coefficient over √(3kT/m), with the density-of-states mass. It leaves out capture through excited or hydrogen-like states, other vibrations, Auger capture and light, so a real one can be far larger. The carrier is taken to be in its band, though many oxides trap holes by themselves. A host's atom between the sites, with an empty site beside it, has sometimes just swung aside by about 1 Å, with its bonds whole. A small v is a vacancy.", "notes_with_values_in_HSE06_unless_they_name_another_method": ["In this host HSE06 traps a hole with no defect, about 0.11 eV from its band's edge. So a defect binds one only by as much as its level is deeper than that.", "Some of these results are doubtful; see the notes after them."], "band_gap_eV": {"HSE06": 5.72, "DD-r²SCAN": 6.58, "HISS": 6.58, "r²SCAN": 4.59}, "level_above_valence_band_eV": {"HSE06": 0.3, "DD-r²SCAN": 0.76, "HISS": 0.76, "r²SCAN": -0.26}, "distance_between_the_minima_u½Å": {"HSE06": 3.01, "DD-r²SCAN": 3.14, "HISS": 3.26, "r²SCAN": 2.39}, "longest_move_of_an_atom_Å": {"HSE06": 0.16, "DD-r²SCAN": 0.15, "HISS": 0.14, "r²SCAN": 0.14}, "part_of_each_relaxation_energy_from_ions_beyond_the_cell_eV": 0.28, "states": [{"charge": 2, "net_spin_μB": 6, "structure_in_HSE06": "One Fe lies 0.39 Å from a 7-fold site of Hf, with 6 O at 1.79 to 2.20 Å.", "relaxation_is_a_rough_one_from_an_extended_curve_in": "HSE06, DD-r²SCAN and r²SCAN", "relaxation_energy_eV": {"HSE06": 0.99, "DD-r²SCAN": 1.15, "HISS": 1.27, "r²SCAN": 0.53}, "phonon_energy_meV": {"HSE06": 27, "DD-r²SCAN": 28, "HISS": 28, "r²SCAN": 22}, "Huang_Rhys_factor": {"HSE06": 30.0, "DD-r²SCAN": 35.0, "HISS": 38.0, "r²SCAN": 15.0}}, {"charge": 1, "net_spin_μB": 5, "structure_in_HSE06": "One Fe lies 0.37 Å from a 7-fold site of Hf, with 6 O at 1.79 to 2.20 Å.", "relaxation_energy_eV": {"HSE06": 1.19, "DD-r²SCAN": 1.3, "HISS": 1.39, "r²SCAN": 0.69}, "phonon_energy_meV": {"HSE06": 30, "DD-r²SCAN": 30, "HISS": 31, "r²SCAN": 29}, "Huang_Rhys_factor": {"HSE06": 33.0, "DD-r²SCAN": 37.0, "HISS": 40.0, "r²SCAN": 17.0}}], "electron_capture": {"reaction": "Fe_Hf(+2) + e⁻ → Fe_Hf(+1)", "centre": "attractive", "energy_released_eV": {"HSE06": 5.42, "DD-r²SCAN": 5.82, "HISS": 5.82, "r²SCAN": 4.84}, "barrier_rests_on_an_extended_curve_in": "HSE06, DD-r²SCAN, HISS and r²SCAN", "barrier_on_the_curves_eV": {"HSE06": "over 2.5", "DD-r²SCAN": "over 2.5", "HISS": "over 2.5", "r²SCAN": "over 2.5"}, "Marcus's_barrier_eV": {"HSE06": "over 2.5", "DD-r²SCAN": "over 2.5", "HISS": "over 2.5", "r²SCAN": "over 2.5"}, "emitted_light_eV": {"HSE06": 4.24, "DD-r²SCAN": 4.52, "HISS": 4.43, "r²SCAN": 4.15}, "its_width_at_0_K_eV": {"HSE06": 0.49, "DD-r²SCAN": 0.54, "HISS": 0.56, "r²SCAN": 0.41}, "doubts_on_the_cross_section": "In HSE06 the capture releases over three times its relaxation energy, where one vibration gives far too little, and other routes usually take over. An attractive centre often captures much faster through its hydrogen-like states.", "direct_multiphonon_cross_section_at_300_K_cm²": {"HSE06": "under 1e-24", "DD-r²SCAN": "under 1e-24", "HISS": "under 1e-24", "r²SCAN": "under 1e-24"}, "in_HSE06": {"coupling_eV_per_u½Å": 0.0059, "coupling_taken_at": "Fe_Hf(+2)", "Sommerfeld_factor_at_300_K": 21.0}}, "hole_capture": {"reaction": "Fe_Hf(+1) + h⁺ → Fe_Hf(+2)", "centre": "repulsive", "energy_released_eV": {"HSE06": 0.3, "DD-r²SCAN": 0.76, "HISS": 0.76, "r²SCAN": -0.26}, "barrier_rests_on_an_extended_curve_in": "DD-r²SCAN and r²SCAN", "barrier_on_the_curves_eV": {"DD-r²SCAN": 0.04, "HISS": 0.06}, "Marcus's_barrier_eV": {"HSE06": 0.14, "DD-r²SCAN": 0.04, "HISS": 0.06, "r²SCAN": 0.31}, "absorbed_light_that_frees_the_carrier_eV": {"HSE06": 1.48, "DD-r²SCAN": 2.06, "HISS": 2.15, "r²SCAN": 0.43}, "direct_multiphonon_cross_section_at_300_K_cm²": {"HSE06": 1e-19, "DD-r²SCAN": 6.7e-18, "HISS": 2.9e-18, "r²SCAN": 3.9e-23}, "its_range_among_the_hybrids_in_decades": 1.8, "in_HSE06": {"coupling_eV_per_u½Å": 0.022, "coupling_taken_at": "Fe_Hf(+2)", "Sommerfeld_factor_at_300_K": 0.0014, "coefficient_at_300_K_cm³_per_s": 6.7e-13, "cross_section_cm²": {"150 K": 1.1e-21, "450 K": 8.4e-19}, "its_activation_energy_near_300_K_eV": 0.15}}, "agreement_between_methods": {"the_level_lies": {"in the gap's lower half": "HSE06, DD-r²SCAN and HISS", "outside the gap": "r²SCAN"}, "the_lower_barrier_on_the_curves_is": {"the hole's": "HSE06, DD-r²SCAN, HISS and r²SCAN"}, "the_electron's_capture_is": {"inverted": "HSE06, DD-r²SCAN, HISS and r²SCAN"}, "the_hole's_capture_is": {"not inverted": "HSE06, DD-r²SCAN, HISS and r²SCAN"}, "range_of_λ_among_the_hybrids_as_percent_of_its_mean": 20}, "atoms_in_HSE06": {"orbital_that_takes_the_carrier": "By Löwdin's projections at x = 0.5 and one k-point, which can make like atoms differ, it has 58% on O7 (mostly p), 9% on O8 (mostly p) and 9% on O3 (mostly p), and 3% on the half of the atoms that is furthest from the defect.", "bonds_and_near_distances_that_change_most_Å_from_+2_to_+1": ["O3–Hf4 2.646 → 2.465", "Hf3–O7 2.209 → 2.059", "Hf1–O7 2.205 → 2.112", "O10–Hf2 2.102 → 2.174", "Hf1–O9 2.023 → 2.095", "Hf2–O7 2.134 → 2.063"], "columns": "atom | place at x = 0, in Å from the defect's middle | move to x = 1, in Å | moments at x = 0 and 1, in μB | Bader charges likewise", "nearest_atoms": ["Fe1 | 0.00 0.00 0.00 | 0.00 0.01 -0.04 | 3.54 3.60 | 2.02 2.02", "O1 | 1.58 0.84 -0.04 | 0.01 0.01 0.00 | 0.14 0.13 | -1.15 -1.15", "O2 | 0.68 -0.80 1.52 | 0.01 0.00 -0.02 | 0.01 0.00 | -1.18 -1.18", "O3 | -0.72 0.92 -1.55 | 0.04 0.15 -0.01 | 0.15 0.03 | -1.24 -1.29", "O4 | -1.47 -1.21 0.50 | -0.01 0.02 0.04 | 0.04 0.01 | -1.29 -1.30", "O5 | -1.14 1.40 0.94 | 0.00 0.00 0.00 | 0.12 0.12 | -1.35 -1.35", "O6 | 1.04 -1.63 -1.06 | 0.07 0.02 0.02 | 0.90 0.89 | -0.79 -0.80", "O7 | -1.34 -1.41 -2.16 | 0.08 -0.02 0.01 | 0.71 0.01 | -0.88 -1.36", "Hf1 | -2.28 -2.81 -0.73 | 0.06 0.06 -0.07 | 0.01 0.01 | 2.77 2.79", "Hf2 | -1.85 0.25 -3.40 | 0.04 -0.09 0.07 | 0.01 0.01 | 2.77 2.78", "Hf3 | 0.41 -2.43 -3.03 | -0.06 0.04 0.02 | 0.01 0.01 | 2.77 2.76", "Hf4 | 0.44 2.84 -2.95 | -0.03 -0.03 0.02 | 0.00 0.00 | 2.76 2.76", "O8 | -2.96 -3.41 -2.65 | -0.08 -0.09 0.02 | 0.08 0.00 | -1.32 -1.35", "O9 | -3.44 -4.31 -0.03 | 0.01 0.03 0.00 | 0.00 0.00 | -1.36 -1.36", "O10 | -2.57 0.90 -5.27 | 0.01 -0.02 0.03 | 0.00 0.00 | -1.36 -1.36"]}, "curves_in_HSE06": {"columns": "x | Q in u½Å | the cell's energy in eV above its own minimum, of Fe_Hf(+2) | of Fe_Hf(+1). Brackets mark a point that the curve leaves out, as one charge's electrons are changing their state there or before it, and a dash one that wasn't obtained.", "points": ["-1.80 | -5.43 | 2.598 | –", "-1.32 | -3.99 | 1.400 | –", "-0.87 | -2.62 | 0.602 | –", "-0.43 | -1.29 | 0.145 | (1.381)", "0.00 | 0.00 | 0.000 | 0.902", "0.25 | 0.75 | 0.048 | 0.528", "0.50 | 1.51 | 0.189 | 0.239", "0.75 | 2.26 | 0.407 | 0.061", "1.00 | 3.01 | (0.504) | 0.000", "1.38 | 4.16 | (0.640) | 0.147", "1.77 | 5.32 | (1.080) | 0.610", "2.15 | 6.47 | (1.855) | 1.412", "2.54 | 7.65 | (3.028) | 2.615"]}, "host_crystal": {"primitive_cell_Å": ["5.1136 0.0000 -0.0068", "0.0000 5.1816 0.0000", "-0.8647 0.0000 5.2237"], "supercell_matrix": [[-1, 2, -1], [1, 2, 1], [2, -1, -1]], "nearest_image_Å": 12.4, "means_over_directions_in_r²SCAN": {"optical_permittivity": 4.55, "static_permittivity": 17.6, "mean_longitudinal_optical_phonon_meV": 83}, "masses_of_one_band_and_valley_in_HSE06": {"electron": {"density_of_states": 1.6, "harmonic_mean": 1.3}, "hole": {"density_of_states": 3.1, "harmonic_mean": 2.7}}}, "notes_on_the_results": {"notes_with_values_in_HSE06_unless_they_name_another_method": ["The search for starts, in HSE06 or r²SCAN, met a state well under its own lowest Fe_Hf(+2), at this charge or another, in which the host had rearranged further or another defect had formed. That state wasn't taken as a start.", "In the search for starts Fe_Hf(+2) had another spin within 0.1 eV, so its spin is undecided.", "In r²SCAN the search's lowest Fe_Hf(+2) had a net spin of 4 μB, but that method's values here are at HSE06's spin.", "In r²SCAN the search's lowest Fe_Hf(+1) had a net spin of 3 μB, but that method's values here are at HSE06's spin.", "In r²SCAN the level lies outside the gap, so one of the two charges would give up its carrier to a band.", "With no defect, this host traps two holes in HSE06 as an O–O bond, and this level is little deeper than that, if at all. "]}, "run_times": ["HSE06 relaxation and search for lower electronic states in our DFT code, 3 runs (144 atoms): 40 to 62 s each on one H200.", "HSE06 in our DFT code: both charges' relaxations, the points of both curves, and the searches for lower electronic states (144 atoms): 359 s on one H200.", "HSE06 relaxation of the perfect supercell, and band edges in the primitive cell, in our DFT code (144 atoms): 19 s on one H200.", "HSE06 electron–phonon couplings with the band edges in our DFT code (144 atoms): 115 s on one H200.", "DD-r²SCAN in our DFT code: both charges' relaxations, the points of both curves, and the searches for lower electronic states (144 atoms): 443 s on one H200.", "DD-r²SCAN relaxation of the perfect supercell, and band edges in the primitive cell, in our DFT code (144 atoms): 17 s on one H200.", "HISS in our DFT code: both charges' relaxations, the points of both curves, and the searches for lower electronic states (144 atoms): 550 s on one H200.", "HISS relaxation of the perfect supercell, and band edges in the primitive cell, in our DFT code (144 atoms): 49 s on one H200.", "r²SCAN in our DFT code: both charges' relaxations, the points of both curves, and the searches for lower electronic states (144 atoms): 1,779 s on 32 vCPUs (AMD EPYC).", "r²SCAN relaxation of the perfect supercell, and band edges in the primitive cell, in our DFT code (144 atoms): 20 s on 32 vCPUs (AMD EPYC)."]}